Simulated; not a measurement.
{"formula": "MnCo3", "space_group": "I4/mmm", "property": "electric field gradients and quadrupole couplings", "method": {"name": "r²SCAN", "program": "dft", "known_error": "In our tests on 74 crystals, none a known magnet or with a U, 83 quadrupole couplings lay typically 10% from the measured ones, but small ones can be far off, and in four salts with nearly degenerate d orbitals Fe's Mössbauer splittings were mostly 1.6 to 3 times too large."}, "notes": ["The gradients are for atoms at rest. Vzz is the tensor's principal value of largest size. A coupling is the size of eQVzz/h, for the isotope's tabulated quadrupole moment Q (Stone, IAEA, INDC(NDS)-0833, 2021). A site's number counts its element's sites in the structure's order.", "The gradients are those of the magnetic state, whose order, uneven filling of the orbitals or slight distortion can give a site a gradient or an asymmetry that the structure's symmetry forbids. Where it makes a site's atoms differ, the largest is given. An NQR line leaves out the hyperfine field of that order, which would split it.", "The remaining notes are on the crystal's structure and ground state.", "r²SCAN puts the magnetic metals Cr, Fe and Co too low in energy beside many of their compounds, so one that has been made can seem unstable, most of all where that element is among its competing phases.", "r²SCAN can give a metal moments that are too large, or that the real one lacks, and can choose the wrong order."], "caution": "Some of these results are doubtful; see the notes after them.", "values": {"sites": {"Mn": {"Vzz_1e21_V_per_m2": 0.71, "asymmetry": 0.0, "isotope": "55Mn", "quadrupole_coupling_size_MHz": 5.66, "highest_NQR_line_MHz": 1.7}, "Co1": {"Vzz_1e21_V_per_m2": 5.11, "asymmetry": 0.0, "Vzz_axis": "along c", "isotope": "59Co", "quadrupole_coupling_size_MHz": 51.9, "highest_NQR_line_MHz": 11.1}, "Co2": {"Vzz_1e21_V_per_m2": -3.08, "asymmetry": 0.0, "Vzz_axis": "along c", "isotope": "59Co", "quadrupole_coupling_size_MHz": 31.3, "highest_NQR_line_MHz": 6.71}}}, "structure": {"cell": {"a": 3.581, "c": 7.314}, "sites": [["Mn", "2a", 0, 0, 0], ["Co", "2b", 0, 0, 0.5], ["Co", "4d", 0, 0.5, 0.25]], "relaxed_in": "r²SCAN", "starting_structure": "a calculated one from the Open Quantum Materials Database"}, "ground_state": {"method": "r²SCAN", "program": "dft", "energy_above_hull_meV_per_atom": 146, "magnetic_order": "ferromagnetic"}, "notes_on_the_results": {"notes": ["By Löwdin's projections, Co1's d orbitals hold 7.77 electrons, and dxy + dx²−y² − (dxz + dyz)/2 − dz² is +0.19, with z along the axis of Vzz; Co2's d orbitals hold 7.77 electrons, and dxy + dx²−y² − (dxz + dyz)/2 − dz² is −0.13, with z along the axis of Vzz. These counts move charge from anions to cations, so they compare only between sites with like neighbours, and to about 0.03 electron. A positive imbalance makes Vzz more positive, but uneven p orbitals, which aren't counted, often outweigh it.", "At Mn, a coarser mesh of k-points may change the gradient by up to a quarter, or by 0.04 × 10²¹ V/m² where it is small."]}, "run_times": {"this_property": ["r²SCAN single point with electric field gradients, 2 runs (4 atoms, spin-polarised): 24 s (8,192 k-points) and 79 s (21,296 k-points) on 16 vCPUs (AMD EPYC).", "r²SCAN single point (4 atoms, 4,500 k-points, spin-polarised): 2.2 min on 4 vCPUs (Intel Xeon).", "Together these used 36 vCPU-minutes."]}}